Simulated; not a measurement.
{"formula": "Y3Ga5O12", "space_group": "Ia-3d", "property": "the electronic and static permittivities, Born charges and optical vibrations at Γ", "method": {"name": "the dielectric response, starting from the crystal as relaxed in B3LYP", "program": "our DFT code", "run_in": "B3LYP", "as_run": ["Our DFT code calculated the response to a field and the vibrations at Γ by perturbation theory in B3LYP, for the relaxed crystal. The force constants come from a coarser k-mesh than usual, and are corrected by the change that r²SCAN shows between the two."], "by_quantity": ["birefringence: B3LYP, of the electrons alone, at long wavelengths; in size", "refractive index: B3LYP, of the electrons alone, at long wavelengths"], "in_general": "Perturbation theory gives the electronic permittivity and, except in most magnets, the Born charges. Where it can't take the ground state's functional, another stands in. Harmonic vibrations give the ions' part. Against measurements, r²SCAN's electronic permittivity was typically 5% off (HSE06's 2%), at worst 31% high or 66% low, and the top frequency 3%. Across 120 crystals, r²SCAN's static permittivity was typically 4% off below 20, and 21% above. Our DFT code gives the electrons' response and force constants. A repeat uses VASP. Our own scripts take slopes where runs give only forces or Berry phases, impose symmetry and sum rules, find the modes, and apply Gonze and Lee's formulas."}, "notes": ["Our DFT code calculated the response to a field and the vibrations at Γ by perturbation theory in B3LYP, for the relaxed crystal. The force constants come from a coarser k-mesh than usual, and are corrected by the change that r²SCAN shows between the two."], "values": {"electronic_permittivity": 3.66, "static_permittivity": 13.3, "refractive_index": 1.914, "birefringence": 0, "lowest_optical_vibration_at_Γ_in_cm⁻¹": 101, "highest_vibration_at_Γ_without_the_longitudinal_shift_in_cm⁻¹": 738, "highest_vibration_at_Γ_with_the_longitudinal_shift_in_cm⁻¹": 738}, "structure": {"cell": {"a": 12.385}, "sites": [["Y", "24c", 0.125, 0, 0.25], ["Ga", "16a", 0, 0, 0], ["Ga", "24d", 0.375, 0, 0.25], ["O", "96h", 0.0272, 0.0545, 0.6504]], "relaxed_in": "B3LYP", "starting_structure": "a measured one from the Crystallography Open Database"}, "notes_on_the_results": {"notes": ["Electronic permittivity ε∞, with the ions held: 3.66. Well below the gap and above the vibrations, the mean gives a refractive index of 1.914.", "Born charges in e, as means over directions: Y +3.74, Ga1 +3.38, Ga2 +2.79 (principal values +2.60, +2.60 and +3.15), O −2.19 (principal values −2.54, −2.07 and −1.98).", "Static permittivity, with the ions free and the cell held: 13.3. Of the 9.61 that the ions add to the mean, 2.86 comes from the vibration at 317 cm⁻¹ (kinetic energy 61% O, 24% Ga and 15% Y), 1.28 from that at 313 cm⁻¹ (73% O, 14% Ga and 13% Y) and 0.92 from that at 141 cm⁻¹ (72% Y and 23% Ga). The lowest vibration that adds 0.1 or more is at 101 cm⁻¹ (66% Y and 25% Ga), and adds 0.17. The polar vibrations' mean frequency, weighted by what each adds and taken over inverse squares, is 228 cm⁻¹.", "Optical vibrations at Γ, without the longitudinal shift, run from 101 to 738 cm⁻¹, and number 237. The lowest one's kinetic energy is 66% Y and 25% Ga, and the highest one's 89% O. With the field that a long polar wave brings, the polar vibrations reach 705 cm⁻¹ at most, so the highest frequency is still the 738 of one that isn't polar."]}, "run_times": {"this_calculation": ["Our DFT code, B3LYP DFPT Γ-point phonons with their ground state (80 atoms, 2×2×2 k-mesh): 4.2 h on 32 vCPUs (AMD EPYC).", "Our DFT code, r²SCAN DFPT Γ-point phonons with their ground state, 2 runs (80 atoms): 21 min (2×2×2 k-mesh) and 45 min (3×3×3 k-mesh) on 16 vCPUs (AMD EPYC).", "Our DFT code, B3LYP single point (80 atoms, 2×2×2 k-mesh): 4.7 min on 16 vCPUs (AMD EPYC).", "Our DFT code, B3LYP DFPT permittivity and Born charges with their ground state (80 atoms, 2×2×2 k-mesh): 23 min on 32 vCPUs (Intel Xeon).", "Together these used 164 vCPU-hours."]}}